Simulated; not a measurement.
{"formula": "Er5V2O12", "space_group": "P-1", "property": "altermagnetism and spin splitting", "method": {"name": "r²SCAN+U (U = 1 eV on V)", "program": "our DFT code", "known_error": "Its classing of a given order agreed with a second analysis for all 137 antiferromagnets in our tests, so it is as sure as the calculated order and structure."}, "notes": ["These values belong to the calculated collinear order, which may well not be the real one, and another order would have others.", "The class leaves out the moments of the 4f electrons that are held in the core, and so holds only while those have no order of their own.", "The remaining notes are on the crystal's structure and ground state.", "Er is calculated as trivalent, with its 4f electrons held in the core, so their moment and levels are left out. Its PAW file is pslibrary's, regenerated with an added f projector that was set by agreement with VASP.", "r²SCAN+U can choose the wrong magnetic order, or give one to a crystal that really has none.", "A U can give moments to a compound with one d electron that really has none, as it does the metal SrVO₃, and VO₂, whose ions really pair."], "caution": "The crystal's structure or ground state is in some doubt; see the notes after the results.", "values": {"is_altermagnet_without_4f_moments": false, "largest_spin_moment_within_a_sphere_without_4f_moments_μB": 0.4}, "structure": {"cell": {"a": 5.698, "b": 6.63, "c": 7.175, "alpha": 105.67, "beta": 90.2, "gamma": 115.29}, "sites": [["Er", "1a", 0, 0, 0], ["Er", "2i", 0.3071, 0.611, 0.1411], ["Er", "2i", 0.308, 0.6203, 0.6702], ["V", "2i", 0.2335, 0.0004, 0.4815], ["O", "2i", 0.0032, 0.0013, 0.6867], ["O", "2i", 0.0957, 0.6919, 0.923], ["O", "2i", 0.1005, 0.6818, 0.4228], ["O", "2i", 0.4043, 0.3062, 0.0753], ["O", "2i", 0.4181, 0.3193, 0.5811], ["O", "2i", 0.4895, 0.9998, 0.3164]], "relaxed_in": "r²SCAN+U (U = 1 eV on V)", "starting_structure": "a calculated one from the Alexandria database"}, "ground_state": {"method": "r²SCAN+U", "program": "our DFT code", "energy_above_hull_meV_per_atom": 7, "magnetic_order_without_4f_moments": "antiferromagnetic"}, "notes_on_the_results": {"notes": ["In the calculated order, spins are parallel out to 2.67 Å, and opposed in all of the V–V pairs at 3.05 Å. The real crystal's pattern can be another.", "It isn't an altermagnet, since a translation takes one spin's atoms to the other's, which makes the two spins' bands the same at every k-point. None of the orders that were searched is one.", "The remaining notes are on the crystal's structure and ground state.", "The crystal's relaxation began in space group C2/m with 19 atoms in the primitive cell, and didn't keep that symmetry.", "The pattern of the opposed spins is in doubt, since the order that was lowest in rougher runs seems to lack a change of structure by which the ground state gained."]}}